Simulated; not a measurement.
{"what": "The least recoil energy that knocks F off a surface, as in sputtering and in the ion step of plasma atomic layer etching", "surface": "Si₀.₅Ge₀.₅(100)-(2×1), with one H on each dimer atom, then modified (added HF: 3 in the cell, or 2.4 per nm²)", "kick": "It's given to the F atom, along the outward normal.", "series": "Other records change the material, its ending, the modifier, its coverage, the kicked atoms or the angle.", "method": "Born–Oppenheimer molecular dynamics in plane-wave PAW DFT, with r²SCAN in VASP, a cutoff of 400 eV and no dipole correction. It has a shifted 2×2 mesh, Gaussian smearing of 0.08 eV, whose free energy it follows, and the PAW files F, Ge, H and Si.", "search": "The kicked atoms are given one common velocity, and the rest start still, at 0 K. Velocity Verlet moves them on VASP's forces, with no thermostat and a time step that keeps each move under about 0.1 Å. As bonds stretch, the electrons are solved again from spin-polarised starts, and a lower state is taken. A trial near the threshold then goes back to about where that state became the lower. The energy that it still gains is added to the outward motion of the kicked atoms and their ligands. A trial ends once the leading atom has turned back, or has come clear, with whatever it carries, by 2.5 Å more than the covalent radii's sum and at least 4 Å, or by 0.8 Å less once it's over the whole slab and pulled by under 0.2 eV/Å. One that does neither in 1.6 ps or 700 steps, or that nears the slab's next image, counts as not leaving. One that is clear counts as leaving if it has energy to spare. That is its kinetic energy along the normal, less the binding that remains and the numerical drift of the total energy, of which a hot molecule, or one with atoms that weren't kicked, is charged only its rise's share. The binding comes from the slab and the fragment calculated apart, each neutral and as it stands. Kicks are tried until one that takes it off and one that doesn't lie within 6%. That assumes that a stronger kick never does less, which can fail where the atom runs into others or can take them with it. Where that seemed likely, a weaker kick was tried too.", "limits": "This is one site and one direction, and counts only the first flight. What leaves is taken to be neutral, and the electrons stay in their lowest state that was found. Their total spin is free to change, which a real flight may be too quick for, and would then cost more. There are no vibrations, which would spread the threshold, and no spin–orbit coupling, which would lower it for a heavy open-shell atom. It isn't the ion energy at which sputtering begins, since an ion passes on only part of its energy, and that has to be turned outwards.", "check_against_measurements": "Three thresholds in r²SCAN were checked against electron-beam damage. A threshold's largest part is the energy to free an atom, which was checked by 24 elements' cohesive energies, without zero-point or spin–orbit terms. In r²SCAN those are a mean of 0.36 eV (6%) off, and the differences between elements 0.51 eV (25%), of which 94% have the right sign. The three thresholds meet the marks that were set beforehand, and those differences miss theirs, of 20%. Neither check has a surface of this sort, so it's unchecked.", "slab": "F₃Ge₂₈H₂₇Si₂₈, over 122 Å². The slab was cut from the bulk crystal, with 7 atomic layers and an H-capped back. The lowest 2 layers and their H are held. Of the surface before its modification: The alloy is one random arrangement, with each layer half Ge and every dimer Si–Ge, whereas Ge gathers at a real face. The modified layer is the lowest, in r²SCAN+rVV10 in our DFT code, of those that learned potentials proposed after 4,929 trial structures. A plasma leaves a layer that is less ordered, and often thicker. Its lattice is r²SCAN+rVV10's, from our DFT code. Its free atoms were relaxed in r²SCAN in VASP, to a largest force of 0.03 eV/Å.", "threshold_in_r²SCAN": {"eV": 5.33, "between_eV": [5.162, 5.374], "found": "where the spare energy vanishes, by interpolation", "the_F_leaves_just_above_it_as": "F₃Si"}, "the_kicked_atoms": {"about": "In r²SCAN, before the kick. Bonds are judged by distance, up to 1.25 times the covalent radii's sum, but none is counted between a compound's cations, and only one for an H on a non-metal. Bader's charges scatter by about 0.1 e between like atoms, and divide a bond between the host's own atoms unreliably.", "kicked_mass_Da": 19.0, "depth_of_the_F_under_the_highest_atom_Å": 0.0, "bonds_to_the_rest_Å": {"F–Si": [1.59]}, "Bader_charges_e": {"the_kicked_F": -0.84, "mean_of_the_atoms_that_hold_it": {"Si": 2.46}}, "the_slab's_gap_on_these_k_points_eV": 1.86}, "frozen_removal_energy": {"about": "The energy to take the kicked atoms far away with every atom frozen, theirs and the slab's, as single points on the r²SCAN structure. The slab and the free atoms are each neutral, and each the lowest that a few starting spins led to. The other methods start from r²SCAN's electronic states, and only rVV10 has long-range dispersion. Nothing relaxes, so it's more than a desorption energy.", "eV": {"r²SCAN": 6.7, "r²SCAN+rVV10": 6.74, "PBEsol": 7.0, "RPBE": 6.38, "HSE06": 6.58}, "the_methods": "agree that it costs energy", "spread_eV": 0.62, "spread_%_of_r²SCAN's": 9.2, "moments_in_r²SCAN_μB": {"free F": 1, "the slab that is left": 1.0}}, "trials_in_r²SCAN": [{"kick_eV": 4.576, "outcome": "the F turned back", "after_fs": 127, "steps_calculated": 87, "highest_rise_Å": 1.89, "gained_by_changes_of_spin_state_eV": 0.04, "drift_of_the_total_energy_%_of_the_kick": 3.4}, {"kick_eV": 4.959, "outcome": "the F turned back", "after_fs": 216, "steps_calculated": 145, "highest_rise_Å": 2.29, "gained_by_changes_of_spin_state_eV": 0.02, "drift_of_the_total_energy_%_of_the_kick": 4.4}, {"kick_eV": 5.162, "outcome": "F₃Si comes clear, but would fall back", "after_fs": 240, "steps_calculated": 161, "highest_rise_Å": 2.47, "kinetic_energy_along_the_normal_eV": 0.05, "binding_that_remains_eV": 0.09, "spare_eV": -0.06, "gained_by_changes_of_spin_state_eV": 0.03, "drift_of_the_total_energy_%_of_the_kick": 2.7}, {"kick_eV": 5.374, "outcome": "F₃Si leaves", "after_fs": 267, "steps_calculated": 181, "highest_rise_Å": 2.26, "kinetic_energy_along_the_normal_eV": 0.11, "binding_that_remains_eV": 0.07, "spare_eV": 0.02, "gained_by_changes_of_spin_state_eV": 0.03, "drift_of_the_total_energy_%_of_the_kick": 3.5}, {"kick_eV": 6.31, "outcome": "F₃Si leaves", "after_fs": 162, "steps_calculated": 110, "highest_rise_Å": 2.15, "binding_that_remains_eV": 0.08, "spare_eV": 0.3, "gained_by_changes_of_spin_state_eV": 0.01, "drift_of_the_total_energy_%_of_the_kick": 3.1}, {"kick_eV": 7.817, "outcome": "F₃Si leaves", "after_fs": 85, "steps_calculated": 62, "highest_rise_Å": 2.52, "kinetic_energy_along_the_normal_eV": 0.92, "binding_that_remains_eV": 0.08, "spare_eV": 0.77, "gained_by_changes_of_spin_state_eV": 0.03, "drift_of_the_total_energy_%_of_the_kick": 1.9}, {"kick_eV": 8.7, "outcome": "F₃Si leaves", "after_fs": 95, "steps_calculated": 80, "highest_rise_Å": 3.72, "kinetic_energy_along_the_normal_eV": 1.13, "binding_that_remains_eV": 0.58, "spare_eV": 0.49, "gained_by_changes_of_spin_state_eV": 0.03, "drift_of_the_total_energy_%_of_the_kick": 1.3}, {"kick_eV": 9.178, "outcome": "F leaves", "after_fs": 82, "steps_calculated": 66, "highest_rise_Å": 4.16, "kinetic_energy_along_the_normal_eV": 0.93, "binding_that_remains_eV": 0.75, "spare_eV": 0.09, "gained_by_changes_of_spin_state_eV": 0.03, "drift_of_the_total_energy_%_of_the_kick": 0.9}, {"kick_eV": 9.683, "outcome": "F leaves", "after_fs": 70, "steps_calculated": 57, "highest_rise_Å": 4.15, "kinetic_energy_along_the_normal_eV": 1.69, "binding_that_remains_eV": 0.67, "spare_eV": 0.98, "gained_by_changes_of_spin_state_eV": 0.02, "drift_of_the_total_energy_%_of_the_kick": 0.4}], "the_slowest_flight_that_left": {"about": "In r²SCAN, after the kick of 5.374 eV. The rise, the kinetic energy and the pull are along the normal, for the centre of mass of the kicked atoms with any ligands that hung on them, less any that have broken away. Their moment is that within the PAW spheres, which hold only part of it.", "columns": ["fs", "rise_Å", "kinetic_energy_eV", "the_cell's_potential_energy_eV", "pull_back_eV_per_Å", "moment_μB"], "rows": [[7.6, 0.53, 4.06, 1.2, 3.82, 0.0], [16.44, 1.02, 2.1, 2.47, 4.02, 0.0], [32.94, 1.5, 0.13, 2.93, 4.35, 0.0], [112.44, 2.02, 0.24, 4.3, 3.13, 0.05]], "hardest_pull_eV_per_Å": 4.36, "at_a_rise_of_Å": 1.52, "as_F₃Si_comes_clear": {"angle_from_the_normal_deg": 39, "kinetic_energy_of_its_sideways_motion_eV": 0.07, "kinetic_energy_of_its_rotation_and_vibration_eV": 1.24, "kinetic_energy_of_the_slab_eV": 0.14, "largest_move_of_an_atom_of_the_slab_Å": 0.16}}, "least_energy_of_a_particle_that_could_give_the_kick": {"about": "By the kinematics of one elastic head-on collision, from the r²SCAN threshold. They hold only for one direct hit from behind the atom, as by an electron that has crossed a thin foil, and aren't thresholds for a plasma's ions.", "an_ion_eV": {"He": 9.26, "Ne": 5.33, "Ar": 6.1, "Kr": 8.84, "Xe": 12.1}, "an_electron_keV": 44.2}, "tests_of_the_method": {"The frozen removal energy in r²SCAN on a Γ-centred 3×3 mesh": {"eV": 6.7, "difference_eV": 0.0, "difference_%": 0.0}}, "structure": {"about": "In Å, with atoms counted from 0.", "cell": [[11.067, 0.0, 0.0], [0.0, 11.067, 0.0], [0.0, 0.0, 26.2]], "symbols": ["Si", "Si", "Ge", "Si", "Ge", "Si", "Ge", "Ge", "Ge", "Si", "Ge", "Si", "Si", "Si", "Ge", "Ge", "H", "H", "H", "H", "H", "H", "H", "H", "H", "H", "H", "H", "H", "H", "H", "H", "Si", "Ge", "Ge", "Si", "Ge", "Si", "Si", "Ge", "Si", "Ge", "Si", "Ge", "Si", "Ge", "Ge", "Si", "Ge", "Si", "Si", "Ge", "Si", "Ge", "Ge", "Si", "Ge", "Si", "Ge", "Ge", "Ge", "Si", "Si", "Si", "Si", "Si", "H", "H", "F", "H", "H", "H", "H", "Si", "Si", "Ge", "Ge", "Ge", "Ge", "H", "H", "F", "F", "H", "H", "H"], "positions": [[8.3, 5.533, 2.959], [0.0, 8.3, 2.959], [8.3, 0.0, 2.959], [0.0, 2.767, 2.959], [2.767, 5.533, 2.959], [5.533, 8.3, 2.959], [2.767, 0.0, 2.959], [5.533, 2.767, 2.959], [9.683, 4.15, 4.343], [1.383, 6.917, 4.343], [9.683, 9.683, 4.343], [1.383, 1.383, 4.343], [4.15, 4.15, 4.343], [6.917, 6.917, 4.343], [4.15, 9.683, 4.343], [6.917, 1.383, 4.343], [7.483, 4.721, 2.046], [9.133, 6.326, 2.044], [0.831, 9.102, 2.049], [10.237, 7.505, 2.044], [7.467, 10.225, 2.018], [9.121, 0.841, 2.006], [10.257, 1.954, 2.036], [0.807, 3.582, 2.037], [3.584, 6.371, 2.0], [1.93, 4.685, 2.029], [6.342, 9.119, 2.042], [4.724, 7.488, 2.036], [1.928, 10.234, 2.017], [3.598, 0.842, 2.015], [6.372, 3.599, 2.017], [4.704, 1.916, 2.021], [0.055, 5.527, 5.705], [2.723, 8.29, 5.756], [11.072, 0.025, 5.77], [2.731, 2.79, 5.67], [5.552, 5.529, 5.724], [8.275, 8.295, 5.693], [5.541, 11.046, 5.715], [8.331, 2.754, 5.791], [1.378, 4.129, 7.095], [4.158, 6.922, 7.181], [1.355, 9.675, 7.137], [4.092, 1.351, 7.017], [6.965, 4.189, 7.103], [9.701, 6.929, 7.036], [6.911, 9.665, 7.143], [9.725, 1.401, 7.2], [2.753, 5.477, 8.563], [5.526, 8.302, 8.588], [2.731, 11.018, 8.431], [5.528, 2.779, 8.352], [8.322, 5.589, 8.422], [11.035, 8.316, 8.548], [8.331, 11.082, 8.589], [0.048, 2.774, 8.52], [4.232, 4.078, 9.938], [4.123, 9.749, 9.853], [6.814, 1.43, 9.9], [9.68, 4.218, 9.851], [1.367, 6.905, 9.969], [9.604, 9.608, 9.965], [1.496, 1.399, 9.812], [5.005, 0.458, 11.122], [11.149, 5.414, 11.302], [-2.634, 13.681, 13.25], [10.423, 10.369, 10.937], [12.079, 4.417, 11.898], [-1.84, 12.306, 13.133], [1.909, 9.244, 12.202], [0.64, 11.677, 10.731], [10.433, 6.1, 12.403], [5.371, 0.068, 12.512], [6.92, 6.842, 9.839], [6.05, 5.073, 11.109], [8.097, 8.322, 11.265], [7.768, 3.322, 11.115], [2.79, 8.377, 11.281], [3.294, 2.206, 11.163], [2.862, 2.555, 12.6], [7.053, 9.286, 11.869], [-3.836, 13.424, 14.256], [-1.651, 14.712, 13.959], [3.715, 7.535, 12.185], [8.793, 7.615, 12.436], [5.732, 5.461, 12.511]], "held_atoms": [0, 1, 2, 3, 4, 5, 6, 7, 8, 9, 10, 11, 12, 13, 14, 15, 16, 17, 18, 19, 20, 21, 22, 23, 24, 25, 26, 27, 28, 29, 30, 31], "kicked_atoms": [81], "direction_of_the_kick": [0, 0, 1], "moves_of_over_0.2_Å_by_the_end_of_the_trial_at_5.374_eV": {"Si 65": [0.9, 0.67, 2.82], "F 68": [-1.07, 1.4, 3.51], "F 81": [3.35, 0.11, 1.82], "F 82": [-0.19, -0.49, 0.4]}}, "run_times": ["r²SCAN relaxation in VASP (86 atoms): 985 s on 32 vCPUs (Intel Xeon).", "single point in VASP (r²SCAN), 11 runs (82 to 86 atoms): 57 to 440 s each on 32 vCPUs (AMD EPYC, Intel Xeon).", "single points of a free atom or molecule in VASP, in several spin states (r²SCAN), 6 runs (1 to 4 atoms): 45 to 128 s each on 16 vCPUs (AMD EPYC, Intel Xeon).", "a leg of a r²SCAN trajectory in VASP, 26 runs (86 atoms): 909 to 4,963 s each on 32 vCPUs (AMD EPYC, Intel Xeon).", "single points in VASP (r²SCAN, r²SCAN+rVV10, PBEsol, RPBE), 2 runs (85 to 86 atoms): 231 to 428 s each on 32 vCPUs (AMD EPYC, Intel Xeon).", "single points of a free atom or molecule in VASP, in several spin states (r²SCAN, r²SCAN+rVV10, PBEsol, RPBE) (1 atoms): 59 s on 16 vCPUs (AMD EPYC).", "r²SCAN single point in VASP, with Bader's charges by critic2 (86 atoms): 108 s on 32 vCPUs (Intel Xeon).", "single points in VASP (r²SCAN, HSE06), 2 runs (85 to 86 atoms): 1,231 to 1,814 s each on 32 vCPUs (AMD EPYC, Intel Xeon).", "single points of a free atom or molecule in VASP, in several spin states (r²SCAN, HSE06) (1 atoms): 47 s on 16 vCPUs (AMD EPYC)."]}